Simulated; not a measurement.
{"material": "amorphous Ge₄₉Te₅₁", "family": "infrared chalcogenide glasses", "design": {"base": "Te", "second": "Ge", "second_percent": 49, "third": null, "third_percent": 0, "fourth": null, "fourth_percent": 0}, "nominal_atomic_percent": {"Ge": 49.0, "Te": 51.0}, "method": "A learned potential (a NEP) cooled 6 melts of about 100 atoms (starting temperature 1200 K) at 0.7 to 2.1 K/ps, under 0.3 GPa, and another, PET-MAD, annealed them. r²SCAN+rVV10 then relaxed each glass's atoms and volume at 0 K. The melts were cooled under a load, which was chosen to bring six trial glasses near their measured densities. So fast a quench leaves more disorder than a real glass has, and the composition may really crystallise or unmix. VASP then calculated the cells in r²SCAN+rVV10 at one k-point, without spin. A cell counts as relaxed if no force is over 0.15 eV/Å. A learned potential proposes how the ions follow a strain or a field, and directions in which it slides are pinned. That can leave one cell's modulus a fifth too high. The moduli are Voigt's averages, an upper bound. Neighbours are counted within 0.4 Å of the sum of their covalent radii but not across four-membered rings, and their means are over the atoms. The mean bond length averages each kind of bond's median. The formation energy is from the elements' crystals and molecules, whose runs had their own cutoff and k-meshes, with no correction. The electrons' responses are plain r²SCAN's. The spectrum is of independent electrons on a finer mesh, with the empty bands raised by HSE06's shift. Tauc's line is fitted where α is 100,000 to 400,000 per cm. The index is at 1550 nm, from that spectrum alone. The index leaves out the defects' absorption, below the Tauc gap or under 0.25 eV in r²SCAN. A nearly gapless cell's index can be a fifth from the others'.", "check_against_measurements": {"summary": "Against measurements on chalcogenide films and glasses, this method's mean error, and its root-mean-square error in a change, were: density 3% low and 4% (32 cases, and 1 with no value); Young's modulus 14% low and 20% (32 cases); index 7% high and 11% (18 cases); dielectric constant κ 4% high and 24% (8 cases, and 2 with no value); Tauc gap 22% low and 29% (27 cases). Over amorphous materials of all sorts, they were 1% high and 2% for 50 bond lengths, and 1% high and 13% for 53 coordination numbers. Between like materials the Tauc gap did no better than predicting no change. There were too few cases to judge dielectric constant κ. No formation energy or thermal conductivity was compared.", "properties": {"density": {"bar": "met", "least_change_taken_as_resolved": "10%"}, "Young's modulus": {"bar": "missed, with an error in a change of 20%, against a bar of 13% and 44% for predicting no change", "least_change_taken_as_resolved": "22%"}, "refractive index": {"bar": "missed, with an error in a change of 11%, against a bar of 3.5% and 22% for predicting no change", "least_change_taken_as_resolved": "13%"}, "mean bond length": {"bar": "missed, with an error in a change of 2.7% among films, against a bar of 2% and 22% for predicting no change", "least_change_taken_as_resolved": "4%"}, "mean coordination number": {"bar": "missed, with an error in a change of 13% (15% among films), against a bar of 10% and 69% for predicting no change", "least_change_taken_as_resolved": "17%"}}, "failed": {"Tauc gap, between like materials": "an error in a change of 29%, against a bar of 9% and 24% for predicting no change"}}, "remarks": ["Tauc's line is fitted to the cells' mean r²SCAN spectrum of independent electrons, raised by that much, where α is 100,000 to 400,000 cm⁻¹."], "caution": "Some of these results are doubtful; see the notes after them.", "density_g_per_cm3": {"mean": 5.524, "standard_error": 0.034, "cells": 5}, "youngs_modulus_gpa": {"mean": 29.996, "standard_error": 1.546, "cells": 5}, "refractive_index": {"mean": 4.73, "standard_error": 0.099, "cells": 4}, "static_dielectric_constant": {"mean": 29.006, "standard_error": 0.981, "cells": 2}, "tauc_gap_ev": {"mean": 0.346, "standard_error": 0.087, "cells": 4}, "mean_coordination": {"mean": 2.988, "standard_error": 0.021, "cells": 5}, "mean_bond_length_angstrom": {"mean": 2.698, "standard_error": 0.013, "cells": 5}, "formation_energy_ev_per_atom": {"mean": 0.065, "standard_error": 0.003, "cells": 5}, "reuss_lower_bound_on_youngs_modulus_gpa": 27.599, "neighbours": {"Ge": {"Ge": {"number": 0.963, "median_distance_angstrom": 2.563}, "Te": {"number": 2.559, "median_distance_angstrom": 2.723}}, "Te": {"Ge": {"number": 2.459, "median_distance_angstrom": 2.723}}}, "spectrum": {"note": "Near and below the gap it includes the defect states that so fast a quench leaves.", "photon_energy_ev": [0.3, 0.8, 1.3, 1.8, 2.3, 2.8, 3.3], "epsilon_2": [16.403, 9.433, 11.995, 14.924, 16.335, 17.639, 17.288]}, "notes_on_the_results": {"remarks": ["2 of the 6 melts showed Bragg peaks at first, and ended amorphous only when cooled again, faster.", "1 of the 6 melts ended with crystallites or stacked layers, and is left out.", "Cell 2 gave no response to a field. Its gap in r²SCAN is under 0.25 eV, which is too narrow for a finite field.", "Cell 4 gave no response to a field. Its gap in r²SCAN is under 0.25 eV, which is too narrow for a finite field.", "HSE06's highest filled and lowest empty levels at Γ, which may be a defect's, lie 0.59, 0.40, 0.68, 0.44 eV apart in the cells. It puts the six levels on each side of the gap 0.25 eV further apart, on average, than r²SCAN does.", "The cells' own indices are 4.801, 4.548, 4.980, 4.669, and those cells' mean density is 5.503 g/cm³.", "These cells' mean spectrum absorbs at the index's wavelength (α is about 80,000 cm⁻¹), so that figure is the real part."]}, "run_times": ["melt and quench on a learned NEP in LAMMPS, and an anneal on PET-MAD-S 1.6, 6 runs (100 atoms): 895 to 1,823 s each on 4 vCPUs (AMD EPYC).", "r²SCAN+rVV10 relaxation in VASP, 5 runs (100 atoms): 539 to 1,268 s each on 16 vCPUs (AMD EPYC, Intel Xeon).", "r²SCAN response to a field in VASP, 2 runs (100 atoms): 1,639 to 1,883 s each on 16 vCPUs (Intel Xeon).", "r²SCAN+rVV10 force constants in VASP, 2 runs (100 atoms): 369 to 578 s each on 16 vCPUs (AMD EPYC, Intel Xeon).", "r²SCAN+rVV10 elastic constants in VASP, 5 runs (100 atoms): 666 to 1,557 s each on 16 vCPUs (AMD EPYC, Intel Xeon).", "HSE06 levels in VASP, 4 runs (100 atoms): 142 to 271 s each on 16 vCPUs (AMD EPYC, Intel Xeon).", "r²SCAN optical spectrum in VASP, 4 runs (100 atoms): 361 to 577 s each on 16 vCPUs (AMD EPYC, Intel Xeon).", "r²SCAN response to a field in VASP, with no result, 2 runs: 49 to 136 s each on 16 vCPUs (AMD EPYC, Intel Xeon)."]}